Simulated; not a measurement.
{"material": "amorphous C₅₃Si₄₇ at 2.563 g/cm³", "family": "covalent amorphous films", "design": {"base": "Si", "second": "C", "second_percent": 53, "third": null, "third_percent": 0, "fourth": null, "fourth_percent": 0, "packing": 98}, "nominal_atomic_percent": {"C": 53.0, "Si": 47.0}, "method": "One cell of this glass, which learned potentials quenched from the melt and DFT then relaxed. One cell's values scatter about the glass's. Springs hindered gas molecules from forming while it was hot, and where there is Si they also hinder any O from bonding to C or H. The density is an input. So fast a quench leaves far more dangling bonds than a real film has, and the composition may really crystallise or unmix. VASP then calculated the cells in r²SCAN+rVV10 at one k-point, without spin. A cell counts as relaxed if no force is over 0.15 eV/Å. A learned potential proposes how the ions follow a strain or a field, and directions in which it slides are pinned. That can leave one cell's modulus a fifth too high. The moduli are Voigt's averages, an upper bound. Neighbours are counted within 0.4 Å of the sum of their covalent radii but not across four-membered rings, and their means are over the atoms other than hydrogen. The mean bond length averages each kind of bond's median, and leaves out bonds to hydrogen. The formation energy is from the elements' crystals and molecules, whose runs had their own cutoff and k-meshes, with no correction. The electrons' responses are plain r²SCAN's. The spectrum is of independent electrons on a finer mesh, with the empty bands raised by HSE06's shift. The index is at 633 nm, from ε∞ in a finite field, with that spectrum's dispersion. A defect's absorption can pull a cell's index below √ε∞.", "check_against_measurements": {"summary": "Against measurements on deposited films, at their measured densities, this method's mean error, and its root-mean-square error in a change, were: Young's modulus 15% high and 31% (9 cases, and 4 with no value); index 31% high and 76% (10 cases, and 7 with no value); dielectric constant κ 4% low and 23% (13 cases, and 1 with no value). Over amorphous materials of all sorts, they were 1% high and 2% for 50 bond lengths, and 1% high and 13% for 53 coordination numbers. The index did no better than predicting no change. No formation energy or thermal conductivity was compared.", "properties": {"Young's modulus": {"bar": "missed, with an error in a change of 31%, against a bar of 22% and 143% for predicting no change", "least_change_taken_as_resolved": "37%"}, "dielectric constant κ": {"bar": "missed, with an error in a change of 23%, against a bar of 15% and 40% for predicting no change", "least_change_taken_as_resolved": "27%"}, "mean bond length": {"bar": "missed, with an error in a change of 2.7% among films, against a bar of 2% and 22% for predicting no change", "least_change_taken_as_resolved": "4%"}, "mean coordination number": {"bar": "missed, with an error in a change of 13% (15% among films), against a bar of 10% and 69% for predicting no change", "least_change_taken_as_resolved": "17%"}}, "failed": {"refractive index": "an error in a change of 76%, against a bar of 3.5% and 18% for predicting no change"}}, "atoms_in_the_cell": {"C": 53, "Si": 47}, "density_g_per_cm3": 2.563, "youngs_modulus_gpa": 249.641, "mean_coordination": 3.84, "mean_bond_length_angstrom": 1.904, "formation_energy_ev_per_atom": 0.251, "pressure_gpa": -10.289, "bulk_modulus_gpa": 119.517, "shear_modulus_gpa": 108.363, "hse06_gap_between_levels_at_gamma_ev": 0.144, "failures": ["It gave no response to a field. Its gap in r²SCAN is under 0.25 eV, which is too narrow for a finite field."], "structure_from_the_learned_potential": {"cubic_cell_side_angstrom": 10.823, "positions_angstrom": {"C": [[3.724, 1.314, 10.327], [5.47, 1.631, 4.725], [4.626, 6.433, 10.577], [9.436, 7.867, 2.005], [3.005, 9.858, 8.136], [0.223, 9.669, 10.151], [5.216, 3.675, 9.279], [9.257, 6.114, 6.054], [3.395, 5.703, 7.71], [0.752, 4.866, 8.212], [9.951, 9.06, 4.802], [5.225, 4.273, 5.797], [3.203, 6.266, 4.488], [0.206, 1.088, 3.998], [10.385, 3.101, 6.09], [1.124, 9.374, 2.395], [0.423, 7.99, 7.484], [7.985, 8.579, 7.07], [0.26, 0.133, 7.084], [8.035, 3.614, 4.256], [0.36, 4.755, 3.516], [9.987, 5.518, 2.932], [5.978, 8.825, 8.988], [4.195, 8.402, 3.049], [1.658, 7.268, 9.797], [7.543, 5.446, 0.753], [3.152, 0.7, 2.565], [0.137, 2.09, 9.032], [2.528, 6.547, 1.828], [5.915, 10.754, 6.994], [8.941, 10.558, 2.078], [2.061, 9.257, 5.083], [5.681, 0.142, 1.905], [7.938, 1.576, 9.31], [3.529, 9.233, 0.32], [6.929, 9.24, 4.2], [8.698, 4.06, 8.344], [4.914, 7.833, 6.109], [10.175, 6.906, 2.715], [6.623, 5.951, 8.336], [8.446, 0.884, 5.157], [8.428, 0.355, 8.972], [5.271, 1.216, 7.584], [7.644, 3.458, 7.364], [7.592, 6.224, 5.578], [8.833, 7.218, 9.743], [4.907, 3.767, 1.354], [2.706, 2.382, 7.368], [2.503, 4.215, 10.215], [5.165, 3.146, 2.501], [6.678, 8.578, 1.022], [8.94, 3.012, 3.15], [10.0, 3.816, 0.17]], "Si": [[1.688, 5.992, 3.435], [10.755, 3.076, 4.195], [6.672, 0.217, 5.249], [1.709, 0.058, 3.395], [10.079, 4.665, 7.169], [0.704, 3.725, 9.989], [4.178, 6.497, 2.815], [4.132, 5.867, 6.031], [6.359, 2.484, 8.497], [4.028, 3.098, 10.565], [10.658, 7.944, 9.374], [9.681, 7.926, 6.372], [7.262, 10.398, 1.179], [8.673, 9.147, 3.433], [5.178, 8.31, 10.602], [0.748, 1.998, 7.245], [6.735, 4.973, 6.731], [1.603, 6.522, 8.11], [8.034, 5.405, 9.569], [9.318, 2.848, 9.591], [2.704, 6.061, 0.031], [8.553, 2.643, 5.872], [0.689, 8.443, 3.976], [8.105, 7.303, 0.727], [2.52, 4.125, 8.212], [4.498, 2.419, 6.293], [10.461, 9.508, 1.273], [2.235, 9.1, 9.798], [7.355, 7.602, 8.519], [1.523, 9.542, 6.897], [3.868, 0.193, 0.901], [4.967, 5.48, 8.971], [4.771, 9.159, 7.524], [6.788, 7.962, 5.661], [5.777, 9.196, 2.694], [10.132, 0.062, 5.447], [6.062, 3.409, 4.234], [3.582, 8.189, 4.783], [8.71, 5.356, 4.443], [4.759, 1.373, 3.023], [2.745, 8.471, 1.844], [7.231, 10.008, 8.07], [10.423, 0.266, 8.952], [5.629, 5.482, 1.09], [9.093, 4.323, 1.628], [3.582, 0.968, 8.534], [9.231, 1.172, 3.286]]}}, "structure_relaxed_by_dft": {"cubic_cell_side_angstrom": 10.823, "positions_angstrom": {"C": [[3.731, 1.327, 10.303], [5.452, 1.643, 4.718], [4.631, 6.44, 10.551], [9.37, 7.875, 2.093], [3.0, 9.861, 8.129], [0.204, 9.666, 10.177], [5.234, 3.673, 9.317], [9.286, 6.125, 6.062], [3.391, 5.687, 7.703], [0.749, 4.853, 8.256], [9.918, 9.104, 4.813], [5.25, 4.262, 5.816], [3.299, 6.158, 4.442], [0.184, 1.131, 3.945], [10.393, 3.12, 6.08], [1.113, 9.393, 2.388], [0.38, 7.984, 7.546], [7.976, 8.575, 7.077], [0.265, 0.129, 7.061], [8.033, 3.672, 4.24], [0.412, 4.731, 3.475], [10.126, 5.515, 2.863], [5.972, 8.828, 8.998], [4.177, 8.416, 3.07], [1.657, 7.268, 9.819], [7.558, 5.439, 0.766], [3.121, 0.803, 2.446], [0.157, 2.08, 9.037], [2.566, 6.526, 1.828], [5.915, 10.759, 6.979], [8.913, 10.578, 2.073], [2.0, 8.914, 5.22], [5.657, 0.174, 1.878], [7.932, 1.564, 9.36], [3.525, 9.225, 0.321], [6.91, 9.264, 4.212], [8.707, 4.063, 8.368], [4.916, 7.789, 6.117], [10.191, 6.943, 2.863], [6.631, 5.937, 8.34], [8.436, 0.916, 5.122], [8.427, 0.346, 8.967], [5.286, 1.223, 7.588], [7.651, 3.437, 7.368], [7.599, 6.237, 5.593], [8.819, 7.228, 9.773], [4.889, 3.794, 1.364], [2.706, 2.379, 7.342], [2.518, 4.202, 10.196], [5.165, 3.205, 2.546], [6.672, 8.585, 1.028], [8.936, 3.052, 3.122], [10.026, 3.772, 0.183]], "Si": [[1.854, 5.807, 3.387], [10.731, 3.073, 4.19], [6.659, 0.222, 5.235], [1.576, 0.264, 3.063], [10.073, 4.67, 7.188], [0.713, 3.728, 9.963], [4.251, 6.516, 2.801], [4.173, 5.838, 6.038], [6.392, 2.47, 8.512], [4.031, 3.118, 10.621], [10.64, 7.934, 9.414], [9.665, 7.949, 6.387], [7.249, 10.372, 1.22], [8.651, 9.15, 3.431], [5.17, 8.307, 10.6], [0.742, 1.986, 7.226], [6.758, 4.958, 6.738], [1.595, 6.516, 8.135], [8.034, 5.408, 9.577], [9.324, 2.829, 9.586], [2.727, 6.064, 0.013], [8.55, 2.669, 5.846], [0.643, 8.493, 4.006], [8.117, 7.298, 0.755], [2.515, 4.111, 8.204], [4.518, 2.427, 6.273], [10.422, 9.488, 1.276], [2.215, 9.102, 9.807], [7.346, 7.605, 8.53], [1.498, 9.469, 6.93], [3.937, 0.158, 0.885], [4.953, 5.499, 8.945], [4.771, 9.149, 7.522], [6.785, 7.972, 5.669], [5.75, 9.22, 2.725], [10.124, 0.07, 5.433], [6.065, 3.455, 4.229], [3.575, 8.101, 4.805], [8.734, 5.417, 4.445], [4.75, 1.45, 2.991], [2.743, 8.477, 1.857], [7.219, 10.012, 8.078], [10.421, 0.249, 8.952], [5.642, 5.482, 1.074], [9.09, 4.343, 1.621], [3.562, 0.962, 8.479], [9.174, 1.212, 3.266]]}}, "run_times": ["melt and quenches on learned NEPs in LAMMPS, and an anneal on PET-MAD-S 1.6, 6 runs (100 atoms): 4,568 to 5,388 s each on 4 vCPUs (AMD EPYC).", "r²SCAN+rVV10 relaxation in VASP, 6 runs (100 atoms): 405 to 756 s each on 16 vCPUs (AMD EPYC).", "a step, with no result, 4 runs: 46 to 3,781 s each on 16 vCPUs (AMD EPYC, Intel Xeon).", "r²SCAN+rVV10 elastic constants in VASP, 6 runs (100 atoms): 472 to 1,741 s each on 16 vCPUs (AMD EPYC, Intel Xeon).", "HSE06 levels in VASP, 4 runs (100 atoms): 75 to 651 s each on 16 vCPUs (AMD EPYC, Intel Xeon).", "r²SCAN optical spectrum in VASP, 4 runs (100 atoms): 345 to 485 s each on 16 vCPUs (AMD EPYC, Intel Xeon)."]}